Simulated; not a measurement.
{"formula": "ScHfCoRu", "space_group": "F-43m", "property": "magnetic ground state among collinear orders", "method": {"name": "r²SCAN", "program": "dft", "known_error": "On metals of V to Ni other than oxides and halides in our tests, it told rightly whether a magnet has a net moment or is an antiferromagnet in 82 of 96, made strong magnets' net moments 14% too large on average, and gave moments to 13 of 22 that have no magnetic order. Its competing phases and elements may have used any of our builds. Put on one zero, their energies agreed within 0.13 meV per atom in nine of ten, but about one magnetic run in fifty ended in another state."}, "notes": ["The moments are spins alone, and a site's is that within a sphere whose radius is about 0.4 of its atom's shortest bond.", "The values with spin–orbit coupling rest on a further run, with no atom moved and the spins started along c. All the others leave it out.", "r²SCAN puts the magnetic metals Cr, Fe and Co too low in energy beside many of their compounds, so one that has been made can seem unstable, most of all where that element is among its competing phases.", "Plain r²SCAN's moments in the antiferromagnetic metals that we tested were about right where the measured ones are large, but 1 to 2 μB too high where those are about 2 μB or less. Plain r²SCAN also gives moments, small or large, to many metals that have no magnetic order."], "caution": "Some of these results are doubtful; see the notes after them.", "structure": {"cell": {"a": 6.364}, "sites": [["Sc", "4a", 0, 0, 0], ["Hf", "4b", 0.5, 0.5, 0.5], ["Co", "4c", 0.25, 0.25, 0.25], ["Ru", "4d", 0.75, 0.75, 0.75]], "relaxed_in": "r²SCAN", "starting_structure": "a calculated one from the Alexandria database"}, "values": {"magnetic_order": "antiferromagnetic", "kind_of_order_is_decided_in_this_method": true, "net_moment_μB_per_formula_unit": 0.0, "site_moments_μB": {"Co": [1.21, -1.21], "Ru": [0.12, -0.12]}, "with_spin_orbit": {"sizes_of_spin_moments_μB": {"Co": 1.22}}, "without_it_on_the_same_k_points": {"sizes_of_spin_moments_μB": {"Co": 1.22}}, "list_of_orders": [{"order": "the ground state's order (spins opposed in 2/3 of the Co–Co pairs at 4.50 Å and none at 6.36 Å)", "energy_meV_per_magnetic_atom": -51}, {"order": "spins opposed in 2/3 of the Co–Co pairs at 4.50 Å and 1/3 at 6.36 Å", "energy_meV_per_magnetic_atom": -16.0}, {"order": "parallel spins", "energy_meV_per_magnetic_atom": 0}, {"order": "spins opposed in half of the Co–Co pairs at 4.50 Å and all at 6.36 Å", "energy_meV_per_magnetic_atom": 93}]}, "ground_state": {"method": "r²SCAN", "program": "dft", "energy_above_hull_meV_per_atom": 22}, "notes_on_the_results": {"notes": ["By their coarse meshes of k-points, the list's energies can be several meV off.", "Spins are opposed in 2/3 of the Co–Co pairs at 4.50 Å and in none at 6.36 Å. The spins form alternating (100) layers, 3.2 Å apart.", "This is the lowest state found from five collinear starts. The list's distances and energies, per Co, are from rougher runs with fewer k-points, on the structure relaxed from parallel spins. With the two compared states relaxed and with the full k-points, this state lies 52 meV per Co below parallel spins. The list leaves out the state without moments, which lies at +114.", "In its magnetic order, a distortion strains the crystal by up to 0.2%, which is averaged out in the structure that is given."]}}